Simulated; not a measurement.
{"formula": "AgGaS2", "space_group": "I-42d", "property": "Bader charges", "method": {"name": "r²SCAN, with Bader's analysis of the density", "program": "our DFT code", "known_error": "In our tests on over 100 crystals, our DFT code's and VASP's mean charges of an element differed by 0.01 e in the median, and by about 0.3 e at most, in perchlorates, where our DFT code's match a calculation with all the electrons."}, "notes": ["A Bader charge is not an oxidation state: in a salt it's usually smaller, and in an alloy it also counts how the atoms share the space.", "Our own script averages the atoms' charges, and gives any maximum of the density on a bond between two like atoms of a non-metal or metalloid to those atoms.", "The remaining notes are on the crystal's structure and ground state.", "r²SCAN puts Cu's and Ag's filled d levels too high, so such a compound's gap is typically 0.6 to 1.1 eV too narrow, and can close."], "structure": {"cell": {"a": 5.758, "c": 10.384}, "sites": [["Ag", "4a", 0, 0, 0], ["Ga", "4b", 0, 0, 0.5], ["S", "8d", 0.2894, 0.25, 0.125]], "relaxed_in": "r²SCAN", "starting_structure": "a measured one from the Crystallography Open Database"}, "values": {"mean_charges_e": {"Ag": 0.44, "Ga": 1.33, "S": -0.89}, "mean_basin_volumes_Å3": {"Ag": 21.8, "Ga": 12.5, "S": 25.9}}, "ground_state": {"method": "r²SCAN", "program": "our DFT code", "energy_above_hull_meV_per_atom": 0, "magnetic_order": "none"}, "run_times": {"this_property": ["Our DFT code, r²SCAN single point with Bader charges (8 atoms, 245 k-points): 10 s on 4 vCPUs (AMD EPYC)."]}}